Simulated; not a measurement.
{"material": "KNb4O5F", "space_group": "P4/mmm (123)", "method": "Plane-wave PAW DFT in our DFT code, on a perfect, fully ordered crystal, which may really be disordered, or stable only at another pressure or temperature. The main method, r²SCAN, relaxed it at 0 K within its space group, and searched its primitive cell for a lower electronic or magnetic state. Its Fermi surface is in r²SCAN, PBEsol, LAK (the meta-GGA of Lebeda, Aschebrock and Kümmel), HSE06 and r²SCAN with spin–orbit coupling, all from that structure and any moments, with no further search. Spin–orbit coupling is left out unless it's named. The interpolated bands were cut into sheets at a row of energies, for a thermal mean at 295 K, and Chambers's formula was summed over the electrons' semiclassical orbits on them, without magnetic breakdown. Except in any section on phonons, the scattering isn't calculated. Every state is assumed to have either the same mean free path λ or the same relaxation time, whose size then cancels from the weak-field Hall coefficient. The Hall tensors for assumed scattering in r²SCAN, PBEsol, LAK, HSE06 and r²SCAN with spin–orbit coupling, at 295 and 0 K, and any bands' parts of them, come instead from further runs, in which our own code summed the weak-field limit of Chambers's formula over the sheets' triangles, with no orbits. Those sheets were cut at the usual accuracy.", "definitions": "The Hall tensor R is that of E = (R B) × J, and is negative for electrons. Its mean is a third of its trace. The Hall density is 1/|eR|, from that mean, and counts the carriers only for a single round pocket. ρλ is the resistivity times an equal path, and its mean is that of the mean conductivity. The Hall mobility is the size of the mean R over the mean resistivity, so in an anisotropic metal it mixes directions. It's left out where the anisotropy is extreme, or puts it above the mobility for every choice of axes. The ballistic conductance is per area of the named plane. x lies along a, y in the plane of a and b, and z at right angles to both.", "tests": "Our tests, as shares of a Hall tensor's largest component (or of 0.5e-10 m³/C, if that is more), for assumed scattering: in the main method, finer meshes and sheets moved about 4,000 metals' tensors at 0 K by a median 0.3%, about one in 100 by over 10%, and the worst by 56%. Our own sum over the triangles stands in for the orbits where the usual sheets failed, where ρλ differs over tenfold between directions, or where the tensors at 0 and 295 K lie very far apart. In PBEsol, VASP with BoltzTraP2 repeated 131 cells of up to 8 atoms within a median 2.5% for equal paths and 5% for equal times, though a tenth were over about 20% off, and the worst 73%. The finer settings moved the mean transverse magnetoresistance at 100 T nm by a median 0.3% of itself and up to 20%, where it's over 0.001%. HSE06's k-mesh is twice as coarse as the others', and neither it nor the phonons' meshes were tested.", "lab_check": "Our Hall coefficients missed their lab check, which was fixed beforehand for equal paths. In 15 nonmagnetic compounds at room temperature, two of them silicides and none an aluminide, the main method's differed from the measured ones by a median 59%, with one sign wrong, and 5 of 14 elements' signs were wrong too. For equal times the compounds' differed by 57%, with no sign wrong. With the phonons' own scattering they differed by 39%, with no sign wrong, in the 14 that gave a value. Most of the measurements are of films or were read off figures, and three doubtful ones were left out. Other studies of three of our worst misses, which we looked for only afterwards, differ from those used by up to tenfold and lie nearer to ours, so these figures may overstate our errors up to twofold.", "doubts": ["Some of these results are doubtful; see the notes after them."], "with_the_phonons'_scattering": "Its phonons weren't calculated, so its stability is unchecked too.", "Hall_coefficient_at_295_K_for_assumed_scattering_1e-10_m3_C": {"r²SCAN": {"equal_mean_free_paths": {"field along a": -3.36, "field along c": -3.54, "mean": -3.42}, "equal_relaxation_times": {"field along a": -8.43, "field along c": 4.08, "mean": -4.26}}, "PBEsol": {"equal_mean_free_paths": {"field along a": -3.88, "field along c": -2.07, "mean": -3.27}, "equal_relaxation_times": {"field along a": -6.82, "field along c": 0.823, "mean": -4.28}}, "LAK": {"equal_mean_free_paths": {"field along a": -3.71, "field along c": -0.366, "mean": -2.6}, "equal_relaxation_times": {"field along a": -9.22, "field along c": 5.88, "mean": -4.19}}, "HSE06": {"equal_mean_free_paths": {"field along a": -4.01, "field along c": 0.326, "mean": -2.57}, "equal_relaxation_times": {"field along a": -9.85, "field along c": 5.36, "mean": -4.78}}, "r²SCAN with spin–orbit coupling": {"equal_mean_free_paths": {"field along a": -4.64, "field along c": -3.45, "mean": -4.25}, "equal_relaxation_times": {"field along a": -8.86, "field along c": 4.5, "mean": -4.41}}}, "its_mean_for_equal_paths": {"sign": "All 5 methods with a value have it negative, though they share that assumption.", "range_across_methods_1e-10_m3_C": 1.68, "as_percent_of_their_mean_size": 52.0}, "from_that_mean": {"r²SCAN": {"sign": "as of electrons", "Hall_density_1e22_per_cm3": 1.82, "Hall_density_per_atom": 0.241, "Hall_mobility_for_each_nm_of_path_cm2_V_s": 0.987}, "PBEsol": {"sign": "as of electrons", "Hall_density_1e22_per_cm3": 1.91, "Hall_density_per_atom": 0.251, "Hall_mobility_for_each_nm_of_path_cm2_V_s": 1.06}, "LAK": {"sign": "as of electrons", "Hall_density_1e22_per_cm3": 2.4, "Hall_density_per_atom": 0.317, "Hall_mobility_for_each_nm_of_path_cm2_V_s": 0.671}, "HSE06": {"sign": "as of electrons", "Hall_density_1e22_per_cm3": 2.43, "Hall_density_per_atom": 0.321, "Hall_mobility_for_each_nm_of_path_cm2_V_s": 0.643}, "r²SCAN with spin–orbit coupling": {"sign": "as of electrons", "Hall_density_1e22_per_cm3": 1.47, "Hall_density_per_atom": 0.194, "Hall_mobility_for_each_nm_of_path_cm2_V_s": 1.21}}, "by_band_in_r²SCAN_for_equal_paths": {"about": "The bands near the Fermi level, upwards in energy, but for those with next to no part. Two that a screw axis sticks together on a face of the zone count as one.", "bands": [{"percent_of_the_conductivity": 40.9, "part_of_the_mean_Hall_coefficient_1e-10_m3_C": 1.9}, {"percent_of_the_conductivity": 48.7, "part_of_the_mean_Hall_coefficient_1e-10_m3_C": -3.85}, {"percent_of_the_conductivity": 10.4, "part_of_the_mean_Hall_coefficient_1e-10_m3_C": -1.48}]}, "magnetoresistance": {"about": "The rise of the resistivity in a field, in % and to no finer than 0.001, for equal paths. It depends only on the field times the path. A mean is over fields and currents along x, y and z. These values have no lab check.", "transverse_mean": {"r²SCAN": {"100 T nm": 0.59, "1000 T nm": 33.0}, "PBEsol": {"100 T nm": 0.88, "1000 T nm": 31.0}, "LAK": {"100 T nm": 0.51, "1000 T nm": 31.0}, "HSE06": {"100 T nm": 0.42, "1000 T nm": 31.0}, "r²SCAN with spin–orbit coupling": {"100 T nm": 0.58, "1000 T nm": 33.0}}, "longitudinal_mean": {"r²SCAN": {"100 T nm": 0.049, "1000 T nm": 0.96}, "PBEsol": {"100 T nm": 0.12, "1000 T nm": 1.6}, "LAK": {"100 T nm": 0.036, "1000 T nm": 0.83}, "HSE06": {"100 T nm": 0.025, "1000 T nm": 0.67}, "r²SCAN with spin–orbit coupling": {"100 T nm": 0.043, "1000 T nm": 0.9}}, "in_r²SCAN_at_100_T_nm": {"field along x": {"current along x": 0.023, "current along y": 0.12, "current along z": 0.81}, "field along y": {"current along x": 0.12, "current along y": 0.023, "current along z": 0.81}, "field along z": {"current along x": 0.86, "current along y": 0.86, "current along z": 0.099}}}, "Fermi_surface": {"r²SCAN": {"rho_lambda_1e-16_ohm_m2": {"along a": 24.6, "along c": 188.0, "mean": 34.6}, "mean_speed_1e5_m_s": 4.72, "ballistic_conductance_1e15_S_m2": {"(001)": 0.0746, "(100)": 0.28, "(110)": 0.25, "(101)": 0.252, "(111)": 0.239}}, "PBEsol": {"rho_lambda_1e-16_ohm_m2": {"along a": 22.7, "along c": 115.0, "mean": 30.9}, "mean_speed_1e5_m_s": 4.6, "ballistic_conductance_1e15_S_m2": {"(001)": 0.0957, "(100)": 0.306, "(110)": 0.275, "(101)": 0.276, "(111)": 0.266}}, "LAK": {"rho_lambda_1e-16_ohm_m2": {"along a": 27.4, "along c": 232.0, "mean": 38.7}, "mean_speed_1e5_m_s": 4.99, "ballistic_conductance_1e15_S_m2": {"(001)": 0.0653, "(100)": 0.253, "(110)": 0.222, "(101)": 0.227, "(111)": 0.212}}, "HSE06": {"rho_lambda_1e-16_ohm_m2": {"along a": 27.7, "along c": 335.0, "mean": 39.9}, "mean_speed_1e5_m_s": 6.11, "ballistic_conductance_1e15_S_m2": {"(001)": 0.0538, "(100)": 0.249, "(110)": 0.215, "(101)": 0.223, "(111)": 0.205}}, "r²SCAN with spin–orbit coupling": {"rho_lambda_1e-16_ohm_m2": {"along a": 24.9, "along c": 185.0, "mean": 35.0}, "mean_speed_1e5_m_s": 4.71, "ballistic_conductance_1e15_S_m2": {"(001)": 0.0757, "(100)": 0.278, "(110)": 0.246, "(101)": 0.249, "(111)": 0.236}}}, "at_0_K": {"Hall_coefficient_1e-10_m3_C": {"r²SCAN": {"equal_mean_free_paths": {"field along a": -2.82, "field along c": -3.87, "mean": -3.17}, "equal_relaxation_times": {"field along a": -8.47, "field along c": 4.08, "mean": -4.29}}}, "largest_change_of_a_component_with_finer_meshes_and_sheets_in_r²SCAN": {"equal_mean_free_paths": {"1e-10_m3_C": 0.02, "percent_of_the_largest_component": 0.5}, "equal_relaxation_times": {"1e-10_m3_C": 0.028, "percent_of_the_largest_component": 0.3}}}, "copper_calculated_likewise": {"Hall_coefficient_at_295_K_1e-10_m3_C": {"with_the_phonons'_scattering": {"r²SCAN": -0.399, "PBEsol": -0.389, "RPBE": -0.477}, "equal_mean_free_paths": {"r²SCAN": -0.357, "PBEsol": -0.358, "LAK": -0.35, "HSE06": -0.375}, "equal_relaxation_times": {"r²SCAN": -0.452, "PBEsol": -0.453, "LAK": -0.444, "HSE06": -0.472}}, "transverse_magnetoresistance_at_100_T_nm_percent": {"r²SCAN": 0.027, "PBEsol": 0.027, "LAK": 0.027, "HSE06": 0.028}}, "structure_in_r²SCAN": {"conventional_cell": {"lengths_A": [4.1615, 4.1615, 8.3751], "angles_deg": [90.0, 90.0, 90.0]}, "primitive_vectors_A": [[4.1615, 0.0, 0.0], [0.0, 4.1615, 0.0], [0.0, 0.0, 8.3751]], "fractional_sites": [["K", 0.0, 0.0, 0.0], ["Nb", 0.0, 0.5, 0.5], ["Nb", 0.5, 0.0, 0.5], ["Nb", 0.5, 0.5, 0.2619], ["Nb", 0.5, 0.5, 0.7381], ["O", 0.0, 0.0, 0.5], ["O", 0.0, 0.5, 0.2491], ["O", 0.5, 0.0, 0.2491], ["O", 0.0, 0.5, 0.7509], ["O", 0.5, 0.0, 0.7509], ["F", 0.5, 0.5, 0.0]]}, "notes_on_the_results": {"doubts": ["In HSE06 the program warned of a possible lower state, with a gap or unpaired spins, though true metals can get that warning too. None was searched for.", "For a field along at least one axis, the Hall coefficient's sign depends on the scattering.", "In r²SCAN its ρλ differs 7.6-fold between directions, so a polycrystal's Hall coefficient can lie far from this mean."]}, "run_times": ["r²SCAN relaxation of the crystal, with a search for lower electronic states, in our DFT code (11 atoms): 375 s on 32 vCPUs (Intel Xeon).", "r²SCAN Fermi sheets at 295 K, with their orbits in a magnetic field, in our DFT code (11 atoms): 71 s on 16 vCPUs (Intel Xeon).", "r²SCAN Fermi sheets at 0 K, with their orbits in a magnetic field, in our DFT code, 2 runs (11 atoms): 16 to 78 s each on 16 vCPUs (AMD EPYC, Intel Xeon).", "PBEsol Fermi sheets at 295 K, with their orbits in a magnetic field, in our DFT code (11 atoms): 32 s on 16 vCPUs (AMD EPYC).", "LAK Fermi sheets at 295 K, with their orbits in a magnetic field, in our DFT code (11 atoms): 28 s on 16 vCPUs (Intel Xeon).", "HSE06 Fermi sheets at 295 K, with their orbits in a magnetic field, in our DFT code (11 atoms): 144 s on 16 vCPUs (Intel Xeon).", "r²SCAN with spin–orbit coupling Fermi sheets at 295 K, with their orbits in a magnetic field, in our DFT code (11 atoms): 135 s on 16 vCPUs (Intel Xeon).", "r²SCAN Fermi sheets at 295 K, for the sum over their triangles, in our DFT code (11 atoms): 85 s on 16 vCPUs (Intel Xeon).", "PBEsol Fermi sheets at 295 K, for the sum over their triangles, in our DFT code (11 atoms): 43 s on 16 vCPUs (Intel Xeon).", "LAK Fermi sheets at 295 K, for the sum over their triangles, in our DFT code (11 atoms): 107 s on 16 vCPUs (AMD EPYC).", "HSE06 Fermi sheets at 295 K, for the sum over their triangles, in our DFT code (11 atoms): 438 s on 16 vCPUs (Intel Xeon).", "r²SCAN with spin–orbit coupling Fermi sheets at 295 K, for the sum over their triangles, in our DFT code (11 atoms): 247 s on 16 vCPUs (Intel Xeon).", "r²SCAN Fermi sheets at 0 K, for the sum over their triangles, in our DFT code (11 atoms): 140 s on 16 vCPUs (Intel Xeon)."]}